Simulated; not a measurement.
{"formula": "InAs", "crystal": "InAs", "space_group": "F-43m", "property": "how much a point defect lowers the lattice thermal conductivity", "of": {"defect": "C on As's site", "site": "4c (0.25, 0.25, 0.25)", "charge": -1, "unpaired_electrons": 0, "guest's_distance_from_that_site_in_r²SCAN_Å": 0.0, "masses_amu": {"C": 12.0, "As": 74.9}, "1e20_per_cm3_as_percent_of_the_atoms": 0.29}, "series": ["Defects on As's site in InAs, at a charge of −1, as scatterers of heat", "C on As's site in InAs, at each charge, as a scatterer of heat", "C on As's site in different crystals, at a charge of −1, as a scatterer of heat"], "method": {"programs": "VASP 6.6.1 for the forces, phono3py 4.13 for three-phonon scattering and the Boltzmann equation, FourPhonon 1.3 for four-phonon scattering, and our own scripts for the sum over the three lowest branches, isotope scattering (by Tamura's formula), relaxations, force constants and T-matrix", "steps": ["The defect's spin and starting structure were taken from a separate search of ours in VASP, among several structures. By that search's energies in r²SCAN+rVV10, set against HSE06's band edges, this is its stable charge for Fermi levels from 0.02 to 0.43 eV above the valence-band top, in a gap of 0.43 eV.", "It was relaxed in r²SCAN in supercells of 64 and 216 sites, and from r²SCAN's structure in HSE06 and in PBEsol in 64, each at that method's own lattice constants, in a uniform background charge. Since one k-point can distort a defect in the small supercell, r²SCAN relaxed it there with 4 symmetric ones, and the force that one alone then leaves was taken out of the other two methods' relaxations. Its distances and stretching constants are given for the large supercell in r²SCAN, and for the small one in the other two.", "In each of those, force constants were calculated for the guest and its first neighbours, and for any far-moved or spin-bearing atoms and their neighbours, by moves of ±0.02 Å, with symmetry used for equivalent atoms. HSE06 and PBEsol take the change from the small supercell to the large one from r²SCAN. Further out, to about 12 Å, the change in the force constants comes from the defect's strain and the pure crystal's third-order constants.", "Each phonon's rate of scattering is the T-matrix's, which holds to all orders for one defect in an endless crystal (after Mingo and others, 2010). It's averaged over the defect's orientations, multiplied by the concentration, and added to the phonon's other rates. A rate that is given for a frequency is a weighted mean over the phonons within about 12% of it, each scaled to it as the fourth power (or within about 20% and as the square, for the pure crystal's). So near a sharp resonance it can be far from the rate at that very frequency. Mass and bonds interfere, so their separate parts don't add up to the whole. A resonance here is a frequency at which one scattering channel's phase shift rises through an odd multiple of π/2, where that channel scatters as strongly as it can. It may be sharp or very broad, and is counted only if the shift goes on by at least 0.1π before it falls back. The shifts are found with the crystal's spectrum smoothed over about 0.2% of its highest frequency, so a resonance that needs a sharper feature of that spectrum, such as a flat band's edge, isn't counted. In 200 tests on coarser grids of frequencies and wavevectors, 96% gave the same result within 3%. In the others the lowest resonance moved by up to 60%, or was found on only one grid.", "The pure crystal was relaxed in each method, at 0 K and with no thermal expansion. HSE06's was relaxed in r²SCAN with the hybrid's change in the forces and stress added, as found in a supercell of 64 atoms.", "Its harmonic force constants come from moving each atom by ±0.02 Å, in r²SCAN in a supercell of 216 atoms. HSE06's and PBEsol's are those, plus the method's own difference from r²SCAN in 64 atoms. Each supercell has one k-point, away from Γ, and a cutoff of 420 eV. The host's In has its d shell in the PAW core. The dipoles' long-range part has VASP's Born charges in PBEsol, and the electronic permittivity in HSE06 from our DFT code. It's multiplied by 1.01 in HSE06 and 0.86 in PBEsol, as fitted to their distant force constants.", "Its third- and fourth-order constants were fitted to the forces in small, randomly shaken supercells, in r²SCAN and in PBEsol. HSE06 has no fit of its own. It takes r²SCAN's, with the third order multiplied by 1.03, the ratio of the two methods' cubic forces in one shaken supercell.", "The conductivity is the lattice's alone, with three-phonon, four-phonon and natural isotope scattering, and is a mean over directions unless one is named. Relaxation times were summed over a mesh of 29,791 wavevectors, except in the three lowest branches, which our own script summed over 6,000 distinct ones that crowd towards Γ. There the three- and four-phonon rates are interpolated, with the three-phonon ones near Γ calculated on meshes two and four times as fine. For longer waves than were calculated, both are taken to fall as the square of the frequency. What the full solution of the Boltzmann equation adds to the relaxation times' result was taken from a mesh of 9,261 wavevectors, and the tunnelling between branches was added."], "known_error": "This method missed our pass mark against measurements at 300 K. For 11 impurities that give few free carriers, r²SCAN's added thermal resistivity is typically off by a factor of 1.6, either way, where the mark was 1.5. The worst three are off by 2.5 to 3, and the conductivity itself typically by 22%. Of 21 pairs of their samples that differ clearly, 15 are in the right order. A twelfth impurity gave no result. It's much worse for dopants that give free carriers. For five in Si, 3C-SiC and GaN, the measured added resistivity is typically four times r²SCAN's, and can be far more, probably because the carriers' own scattering is left out. So these values aren't those of a crystal with that many free carriers. The change in the force constants is cut off beyond the nearest atoms, in every method alike. Against r²SCAN's own forces for a frozen sound wave, on ten dopants, that put the bonds' part of the scattering off by about 10% in the middle of the acoustic band, and by a typical factor of 1.5 (2.7 at worst) at the lowest frequencies tested, either way. Against published calculations of 12 defects, r²SCAN's added resistivity is within 40% for nine. For three shallow dopants it's about two to four times smaller than theirs, which we haven't explained."}, "results": {"r²SCAN": {"mean_conductivity_at_300_K_without_free_carriers_W_per_m_K": {"pure": 25.3, "1e17 per cm³": 25.3, "1e18 per cm³": 25.2, "1e19 per cm³": 24.2, "1e20 per cm³": 19.0, "1e21 per cm³": 10.1}, "defects_per_cm3_that_lower_it_by": {"a tenth": 2.7e+19, "half": 5e+20}, "with_1e20_defects_per_cm3": {"fall_at_300_K_percent": 25, "added_thermal_resistivity_at_300_K_m_K_per_kW": 13, "conductivity_at_300_K_with_part_of_the_scattering_W_per_m_K": {"the change of mass alone": 22.6, "the change of the bonds alone": 20.0}, "other_conductivities_W_per_m_K": {"at 200 K": {"pure": 42.9, "with_defects": 28.3}, "at 400 K": {"pure": 17.5, "with_defects": 14.2}, "at 600 K": {"pure": 10.3, "with_defects": 9.06}, "with boundaries that limit free paths to 20 nm, at 300 K": {"pure": 3.37, "with_defects": 2.81}, "with boundaries that limit free paths to 100 nm, at 300 K": {"pure": 7.73, "with_defects": 5.87}, "with boundaries that limit free paths to 1000 nm, at 300 K": {"pure": 16.4, "with_defects": 11.8}}, "below_which_half_of_the_heat_is_carried_by_relaxation_times_at_300_K": {"frequency_THz": {"pure": 1.1}, "free_path_nm": {"pure": 420}}, "mean_scattering_rates_of_phonons_at_300_K_per_ns": {"0.5 THz": {"by_the_defects": 0.042, "by_their_mass_alone": 0.018, "by_their_bonds_alone": 0.023, "in_the_pure_crystal": 2.8}, "1 THz": {"by_the_defects": 1.5, "by_their_mass_alone": 0.38, "by_their_bonds_alone": 1.0, "in_the_pure_crystal": 5.0}, "1.5 THz": {"by_the_defects": 23, "by_their_mass_alone": 4.1, "by_their_bonds_alone": 22, "in_the_pure_crystal": 29}, "2 THz": {"by_the_defects": 72, "by_their_mass_alone": 8.4, "by_their_bonds_alone": 69, "in_the_pure_crystal": 100}}}, "lowest_resonance": {"frequency_THz": 2.3}, "the_guest's_neighbours": [{"to": "4 In", "distance_Å": 2.25, "stretching_constant_eV_per_Å2": 6.5}], "As's_neighbours_in_the_pure_crystal": [{"to": "4 In", "distance_Å": 2.65, "stretching_constant_eV_per_Å2": 5.2}], "principal_stiffnesses_against_moving_that_atom_alone_eV_per_Å2": {"C": [11.8, 11.8, 11.8], "As in the pure crystal": [9.4, 9.4, 9.4]}}, "HSE06": {"mean_conductivity_at_300_K_without_free_carriers_W_per_m_K": {"pure": 28.4, "1e17 per cm³": 28.4, "1e18 per cm³": 28.3, "1e19 per cm³": 27.3, "1e20 per cm³": 21.7, "1e21 per cm³": 11.4}, "defects_per_cm3_that_lower_it_by": {"a tenth": 2.9e+19, "half": 5.2e+20}, "with_1e20_defects_per_cm3": {"fall_at_300_K_percent": 24, "added_thermal_resistivity_at_300_K_m_K_per_kW": 11, "conductivity_at_300_K_with_part_of_the_scattering_W_per_m_K": {"the change of mass alone": 25.4, "the change of the bonds alone": 22.7}, "other_conductivities_W_per_m_K": {"at 200 K": {"pure": 47.7, "with_defects": 32.2}, "at 400 K": {"pure": 19.9, "with_defects": 16.2}, "at 600 K": {"pure": 11.9, "with_defects": 10.4}, "with boundaries that limit free paths to 20 nm, at 300 K": {"pure": 3.5, "with_defects": 2.93}, "with boundaries that limit free paths to 100 nm, at 300 K": {"pure": 8.21, "with_defects": 6.31}, "with boundaries that limit free paths to 1000 nm, at 300 K": {"pure": 18.0, "with_defects": 13.2}}, "below_which_half_of_the_heat_is_carried_by_relaxation_times_at_300_K": {"frequency_THz": {"pure": 1.1}, "free_path_nm": {"pure": 470}}, "mean_scattering_rates_of_phonons_at_300_K_per_ns": {"0.5 THz": {"by_the_defects": 0.033, "by_their_mass_alone": 0.016, "by_their_bonds_alone": 0.017, "in_the_pure_crystal": 2.5}, "1 THz": {"by_the_defects": 0.97, "by_their_mass_alone": 0.31, "by_their_bonds_alone": 0.68, "in_the_pure_crystal": 4.1}, "1.5 THz": {"by_the_defects": 16, "by_their_mass_alone": 3.1, "by_their_bonds_alone": 15, "in_the_pure_crystal": 23}, "2 THz": {"by_the_defects": 67, "by_their_mass_alone": 10, "by_their_bonds_alone": 66, "in_the_pure_crystal": 88}}}, "lowest_resonance": {"frequency_THz": 2.4}, "the_guest's_neighbours": [{"to": "4 In", "distance_Å": 2.25, "stretching_constant_eV_per_Å2": 6.3}], "As's_neighbours_in_the_pure_crystal": [{"to": "4 In", "distance_Å": 2.65, "stretching_constant_eV_per_Å2": 5.3}], "principal_stiffnesses_against_moving_that_atom_alone_eV_per_Å2": {"C": [12.4, 12.4, 12.4], "As in the pure crystal": [9.8, 9.8, 9.8]}}, "PBEsol": {"mean_conductivity_at_300_K_without_free_carriers_W_per_m_K": {"pure": 21.6, "1e17 per cm³": 21.5, "1e18 per cm³": 21.5, "1e19 per cm³": 20.6, "1e20 per cm³": 16.3, "1e21 per cm³": 8.9}, "defects_per_cm3_that_lower_it_by": {"a tenth": 2.7e+19, "half": 5.3e+20}, "with_1e20_defects_per_cm3": {"fall_at_300_K_percent": 25, "added_thermal_resistivity_at_300_K_m_K_per_kW": 15, "conductivity_at_300_K_with_part_of_the_scattering_W_per_m_K": {"the change of mass alone": 19.3, "the change of the bonds alone": 17.1}, "other_conductivities_W_per_m_K": {"at 200 K": {"pure": 37.1, "with_defects": 24.5}, "at 400 K": {"pure": 14.6, "with_defects": 11.8}, "at 600 K": {"pure": 8.51, "with_defects": 7.5}, "with boundaries that limit free paths to 20 nm, at 300 K": {"pure": 3.21, "with_defects": 2.64}, "with boundaries that limit free paths to 100 nm, at 300 K": {"pure": 7.06, "with_defects": 5.28}, "with boundaries that limit free paths to 1000 nm, at 300 K": {"pure": 14.2, "with_defects": 10.2}}, "below_which_half_of_the_heat_is_carried_by_relaxation_times_at_300_K": {"frequency_THz": {"pure": 1.0}, "free_path_nm": {"pure": 360}}, "mean_scattering_rates_of_phonons_at_300_K_per_ns": {"0.5 THz": {"by_the_defects": 0.052, "by_their_mass_alone": 0.022, "by_their_bonds_alone": 0.029, "in_the_pure_crystal": 3.2}, "1 THz": {"by_the_defects": 2.2, "by_their_mass_alone": 0.5, "by_their_bonds_alone": 1.7, "in_the_pure_crystal": 7.5}, "1.5 THz": {"by_the_defects": 43, "by_their_mass_alone": 7.2, "by_their_bonds_alone": 42, "in_the_pure_crystal": 40}, "2 THz": {"by_the_defects": 69, "by_their_mass_alone": 9.4, "by_their_bonds_alone": 67, "in_the_pure_crystal": 110}}}, "lowest_resonance": {"frequency_THz": 2.2}, "the_guest's_neighbours": [{"to": "4 In", "distance_Å": 2.26, "stretching_constant_eV_per_Å2": 6.3}], "As's_neighbours_in_the_pure_crystal": [{"to": "4 In", "distance_Å": 2.65, "stretching_constant_eV_per_Å2": 5.2}], "principal_stiffnesses_against_moving_that_atom_alone_eV_per_Å2": {"C": [11.7, 11.7, 11.7], "As in the pure crystal": [9.1, 9.1, 9.1]}}}, "agreement": "At 300 K, 1e20 of these defects per cm³ lower the mean conductivity by 25% in r²SCAN, 24% in HSE06 and 25% in PBEsol. So the methods roughly agree on the added resistivity, whose largest value is 1.38 times the smallest. Beside that of the As that it replaces, the guest's mean stiffness is 26% higher in r²SCAN, 27% higher in HSE06 and 29% higher in PBEsol. In every method the change of the bonds alone scatters more than that of mass. The lowest resonance is at 2.3 THz in r²SCAN, 2.4 THz in HSE06 and 2.2 THz in PBEsol.", "structure": {"host": {"cell_in_Å": {"r²SCAN": {"a": 6.131}, "HSE06": {"a": 6.109}, "PBEsol": {"a": 6.123}}, "sites_in_r²SCAN": [["In", "4a", 0.0, 0.0, 0.0], ["As", "4c", 0.25, 0.25, 0.25]], "starting_structure": "a measured one from the Crystallography Open Database"}, "the_guest's_place_in_r²SCAN_as_fractions_of_the_cell": [0.25, 0.25, 0.25], "nearby_atoms_in_r²SCAN_in_Å_from_the_guest_with_x_along_a_and_y_in_the_plane_of_a_and_b": [["C", 0.0, 0.0, 0.0], ["In", -1.3, -1.3, -1.3], ["In", 1.3, -1.3, 1.3], ["In", -1.3, 1.3, 1.3], ["In", 1.3, 1.3, -1.3], ["As", 2.99, 2.99, -0.02], ["As", -2.99, -2.99, -0.03], ["As", -2.99, -0.02, -2.99], ["As", 0.02, 2.99, -2.99], ["As", 2.99, -0.02, 2.99], ["As", 0.03, -2.99, 2.99], ["As", 2.99, -2.99, 0.02], ["As", -0.02, -2.99, -2.99], ["As", 2.99, 0.02, -2.99], ["As", -2.99, 2.99, 0.02], ["As", -2.99, 0.03, 2.99], ["As", -0.02, 2.99, 2.99]]}, "notes": {"on all the methods": ["These values are for this defect alone, spread at random, with no clusters or precipitates. The higher concentrations may be far more than the crystal can dissolve.", "A charged defect comes with free carriers or with other defects that balance its charge, and their own scattering is left out, as is any heat that carriers conduct. For a shallow dopant, the free carriers can scatter more than the dopant does.", "The charge's pull on the ions is included only within the supercell. In 16 tests in r²SCAN, carrying it on to 11 Å by Coulomb's law typically raised the added resistivity by about 10% (from −4 to +21%), so it's probably a little low here, unless other charges screen that pull. The rates at the lowest frequencies typically rose by half, and at most nearly threefold, while some others fell. In 56 more tests it moved the lowest resonance by over 10% in about a tenth, and at most by a factor of two.", "Spin–orbit coupling is left out.", "In r²SCAN, the added resistivity at 1e20 per cm³ changes by 1.6% without the finest mesh of wavevectors, by relaxation times.", "The pure crystal's band gap closes, or nearly so, at Γ in r²SCAN and PBEsol. The supercells' k-points avoid Γ, and have a gap.", "The pure crystal's own force constants and scattering rates were calculated once beforehand, in 125 core-hours, which the runs below leave out.", "VASP prints its BRMIX warning once in a charged cell's first, rough run, since that starts from neutral atoms' density. That one is harmless."]}, "run_times": ["r²SCAN relaxation in VASP, 7 runs (64 to 216 atoms): 897 to 1,832 s each on 32 vCPUs (AMD EPYC, Intel Xeon).", "r²SCAN relaxation in VASP (64 atoms): 67 s on 16 vCPUs (Intel Xeon).", "r²SCAN force constants in VASP (64 atoms): 782 s on 16 vCPUs (AMD EPYC).", "the change in the force constants, and the supercell's stability, 4 runs: 1 to 3 s each on 4 vCPUs (AMD EPYC, Intel Xeon).", "r²SCAN force constants in VASP, 3 runs (216 atoms): 1,741 to 2,658 s each on 32 vCPUs (AMD EPYC).", "the T-matrix, and the Boltzmann equation in phono3py, 3 runs: 305 to 363 s each on 16 vCPUs (Intel Xeon).", "the scattering's phase shifts, for any resonances, 3 runs: 102 to 114 s each on 16 vCPUs (AMD EPYC).", "HSE06 relaxation in VASP (64 atoms): 582 s on 16 vCPUs (AMD EPYC).", "HSE06 force constants in VASP (64 atoms): 2,312 s on 16 vCPUs (AMD EPYC).", "PBEsol relaxation in VASP (64 atoms): 83 s on 16 vCPUs (Intel Xeon).", "PBEsol force constants in VASP (64 atoms): 545 s on 16 vCPUs (AMD EPYC)."]}